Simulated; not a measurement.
{"formula": "EuOsRhSi2", "space_group": "I-4m2", "property": "plasma frequency and Fermi velocity", "method": {"name": "r²SCAN", "program": "The DFT code and BoltzTraP2 26.3.1", "known_error": "In our tests on 28 metals, its plasma frequencies missed the measured ones by 13% in the median and were mostly too high, most of all in the magnets Fe and FeSn, at 1.7 and 2.6 times the measured."}, "notes": ["BoltzTraP2 interpolated the bands from 264 irreducible k-points. The sums over the Fermi surface are at 300 K, without spin–orbit coupling. The plasma frequency is Drude's, unscreened. All electrons are taken to have one mean free path λ, which isn't calculated. Correlations that make electrons heavier are left out.", "These are the figures of the magnetic order that is given, and can change much with that order.", "The remaining notes are on the crystal's structure and ground state.", "r²SCAN puts Eu's filled 4f levels too high, which narrows the gap of a compound of divalent Eu or closes it, and its volume can be 5% too small. It also binds trivalent Eu too weakly, by about 0.6 eV for each Eu atom beyond its usual error, in our test against measurement.", "r²SCAN can choose the wrong magnetic order in a metal."], "values": {"plasma_frequency_eV": 3.68, "rms_fermi_velocity_1e5_m_per_s": 3.75, "resistivity_times_mean_free_path_1e-16_ohm_m2": 15.1, "lowest_plasma_frequency_eV": 3.32, "highest_plasma_frequency_eV": 4.32, "resistivity_times_mean_free_path_along_best_axis_1e-16_ohm_m2": 11.6, "resistivity_times_mean_free_path_along_worst_axis_1e-16_ohm_m2": 17.9, "spin_polarisation_of_current_percent": -21}, "structure": {"cell": {"a": 4.153, "c": 10.015}, "sites": [["Eu", "2a", 0, 0, 0], ["Os", "2c", 0, 0.5, 0.25], ["Rh", "2d", 0, 0.5, 0.75], ["Si", "4e", 0, 0, 0.3666]], "relaxed_in": "r²SCAN", "starting_structure": "a guess, made by putting other elements into another crystal's structure, and relaxing or resizing it with learned potentials"}, "ground_state": {"method": "r²SCAN", "program": "dft", "energy_above_hull_meV_per_atom": 0, "magnetic_order": "ferromagnetic"}, "notes_on_the_results": {"notes": ["The plasma frequency is 3.32 eV in the ab plane and 4.32 along c, with a root mean square of 3.68.", "The resistivity times λ is 17.9 × 10⁻¹⁶ Ω m² in the ab plane and 11.6 along c, with a harmonic mean of 15.1.", "The mean plasma frequency is 2.32 eV for the majority spin and 2.86 eV for the minority spin, which add in squares. In these sums the two spins have 0.45 and 0.19 states per eV and atom, with root-mean-square velocities of 2.81 and 5.38 × 10⁵ m/s. With one relaxation time, the current's spin polarisation is 21%, in favour of the minority spin."]}, "run_times": {"this_property": ["r²SCAN single point with band energies, 3 runs (5 atoms, 12×12×12 k-mesh, spin-polarised): from 16 s (bands at 89 k-points) to 42 s (bands at 264 k-points) on 16 vCPUs (Intel Xeon), summing to 87 s.", "BoltzTraP2, band interpolation and Boltzmann transport, 2 runs (5 atoms, 12 bands): 13 s (264 irreducible k-points) and 14 s (89 irreducible k-points) on 4 vCPUs (AMD EPYC).", "Together these used 25 vCPU-minutes."]}}